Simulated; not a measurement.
{"material": "amorphous Ge₁₆Sb₁₆Se₆₈", "family": "infrared chalcogenide glasses", "design": {"base": "Se", "second": "Sb", "second_percent": 16, "third": "Ge", "third_percent": 16, "fourth": null, "fourth_percent": 0}, "nominal_atomic_percent": {"Ge": 16.0, "Sb": 16.0, "Se": 68.0}, "method": "One cell of this glass, which learned potentials quenched from the melt and DFT then relaxed. One cell's values scatter about the glass's. The melts were cooled under a load, which was chosen to bring six trial glasses near their measured densities. So fast a quench leaves more disorder than a real glass has, and the composition may really crystallise or unmix. The cells were relaxed in r²SCAN+rVV10 at one k-point, without spin, first by VASP and then more tightly by our DFT code, which moved this cell's atoms by up to 1.19 Å. The density, the neighbours, the spectrum and HSE06's levels are our DFT code's, of the cells as it left them. The moduli, the formation energy and any dielectric constant are VASP's, of the cells as VASP had left them. A cell counts as relaxed if no force is over 0.15 eV/Å. A learned potential proposes how the ions follow a strain or a field, and directions in which it slides are pinned. That can leave one cell's modulus a fifth too high. The moduli are Voigt's averages, an upper bound. Neighbours are counted within 0.4 Å of the sum of their covalent radii but not across four-membered rings, and their means are over the atoms. The mean bond length averages each kind of bond's median. The formation energy is from the elements' crystals and molecules, whose runs had their own cutoff and k-meshes, with no correction. The electrons' responses are plain r²SCAN's. The spectrum is our DFT code's, of independent electrons on a 2×2×2 mesh, with the empty bands raised by HSE06's shift. Tauc's line is fitted where α is 100,000 to 400,000 per cm. The index is at 1550 nm, from that spectrum alone. The index leaves out the defects' absorption, below the Tauc gap or under 0.25 eV in r²SCAN. From that cut up to the foot of the range of Tauc's fit, or to 0.2 eV above the cut if that is higher, ε₂ is capped by a curve of Tauc's form, (1 − cut/E)², which is scaled to meet the spectrum there, so that ε₂ falls to zero with no step. That shape is a choice. The cut, and the share of ε₂ that the cap keeps, are the whole glass's. A nearly gapless cell's index can be a fifth from the others'. In plain r²SCAN this cell's gap is 1.40 eV at Γ, but 1.27 eV on the spectrum's mesh, so a gap at Γ overstates its band gap.", "check_against_measurements": {"summary": "Against measurements on chalcogenide films and glasses, this method's mean error, and its root-mean-square error in a change, were: density 3% low and 4% (32 cases, and 1 with no value); Young's modulus 14% low and 20% (32 cases); index 7% high and 11% (18 cases); dielectric constant κ 4% high and 24% (8 cases, and 2 with no value); Tauc gap 22% low and 29% (27 cases). Over amorphous materials of all sorts, they were 1% high and 2% for 50 bond lengths, and 1% high and 13% for 53 coordination numbers. Between like materials the Tauc gap did no better than predicting no change. There were too few cases to judge dielectric constant κ. No formation energy or thermal conductivity was compared. The check didn't have the cap on the spectrum, or our DFT code's relaxation, spectra and levels, so the errors with those are untested.", "properties": {"density": {"bar": "met", "least_change_taken_as_resolved": "10%"}, "Young's modulus": {"bar": "missed, with an error in a change of 20%, against a bar of 13% and 44% for predicting no change", "least_change_taken_as_resolved": "22%"}, "refractive index": {"bar": "missed, with an error in a change of 11%, against a bar of 3.5% and 22% for predicting no change", "least_change_taken_as_resolved": "13%"}, "mean bond length": {"bar": "missed, with an error in a change of 2.7% among films, against a bar of 2% and 22% for predicting no change", "least_change_taken_as_resolved": "4%"}, "mean coordination number": {"bar": "missed, with an error in a change of 13% (15% among films), against a bar of 10% and 69% for predicting no change", "least_change_taken_as_resolved": "17%"}}, "failed": {"Tauc gap, between like materials": "an error in a change of 29%, against a bar of 9% and 24% for predicting no change"}}, "atoms_in_the_cell": {"Ge": 16, "Sb": 16, "Se": 68}, "density_g_per_cm3": 4.564, "youngs_modulus_gpa": null, "mean_coordination": 2.5, "mean_bond_length_angstrom": 2.47, "formation_energy_ev_per_atom": -0.173, "refractive_index": 2.653, "tauc_gap_ev": 1.723, "bulk_modulus_gpa": null, "shear_modulus_gpa": null, "hse06_gap_between_levels_at_gamma_ev": 1.882, "failures": ["It gave no response to a field. As VASP had left it, its gap in r²SCAN is under 0.25 eV, which is too narrow for a finite field."], "structure_from_the_learned_potential": {"cubic_cell_side_angstrom": 14.426, "positions_angstrom": {"Ge": [[9.911, 1.514, 9.982], [12.104, 8.896, 8.765], [7.614, 13.85, 14.325], [10.492, 10.764, 2.009], [12.418, 2.385, 12.432], [0.959, 6.442, 2.078], [6.796, 4.685, 0.551], [6.413, 11.106, 11.531], [13.485, 1.484, 9.013], [1.116, 4.083, 6.933], [4.05, 6.808, 6.459], [4.55, 3.35, 6.29], [0.962, 8.933, 10.328], [0.809, 1.266, 14.401], [5.607, 9.75, 5.688], [13.348, 5.817, 4.304]], "Sb": [[12.432, 8.087, 0.876], [11.628, 1.173, 5.315], [10.052, 9.296, 6.178], [8.613, 5.711, 12.107], [8.209, 2.579, 6.723], [9.82, 9.306, 12.998], [3.901, 11.608, 9.259], [13.62, 13.172, 2.093], [5.02, 1.925, 14.378], [7.035, 10.559, 2.856], [2.76, 11.209, 0.817], [2.52, 0.502, 8.267], [0.115, 12.192, 10.085], [4.119, 7.339, 0.352], [0.99, 4.732, 13.071], [10.966, 12.462, 8.214]], "Se": [[2.866, 7.687, 11.137], [10.886, 12.369, 0.21], [11.166, 6.838, 4.273], [0.796, 10.533, 12.035], [7.138, 8.444, 4.475], [7.857, 2.46, 9.332], [12.937, 1.926, 0.255], [9.946, 5.179, 5.399], [0.792, 3.164, 9.121], [6.904, 1.068, 12.809], [13.144, 4.518, 11.794], [6.352, 2.885, 1.996], [13.721, 4.747, 2.232], [5.989, 1.58, 5.754], [10.22, 7.597, 8.23], [6.417, 6.837, 1.427], [12.595, 9.913, 6.679], [11.015, 2.472, 3.067], [6.004, 9.525, 8.043], [13.308, 4.383, 6.208], [2.181, 5.474, 10.851], [4.721, 1.593, 9.445], [5.866, 13.721, 1.526], [5.852, 11.887, 4.818], [8.848, 11.177, 7.552], [7.479, 9.068, 10.734], [0.729, 11.367, 3.249], [1.848, 1.872, 2.005], [1.971, 2.337, 12.631], [12.189, 13.255, 4.516], [13.651, 7.406, 9.801], [2.822, 12.446, 3.066], [3.992, 9.24, 2.089], [9.159, 3.73, 3.699], [0.578, 7.485, 4.202], [12.332, 9.969, 13.551], [10.822, 7.051, 12.154], [3.41, 8.863, 5.527], [5.779, 7.183, 8.091], [4.425, 3.757, 8.654], [1.981, 6.233, 7.478], [9.689, 14.274, 0.978], [13.399, 0.593, 11.201], [5.359, 4.305, 13.145], [8.014, 11.775, 13.18], [11.458, 2.632, 8.566], [4.213, 10.551, 12.141], [7.099, 7.872, 12.773], [9.259, 0.318, 6.069], [12.462, 9.802, 2.916], [0.198, 0.812, 3.354], [4.717, 12.493, 14.115], [1.069, 10.379, 8.412], [9.101, 4.872, 0.074], [9.799, 13.614, 10.273], [2.476, 13.539, 10.548], [3.04, 5.431, 1.803], [9.239, 11.707, 3.733], [0.604, 7.98, 0.325], [14.092, 14.18, 7.6], [9.337, 8.851, 1.185], [11.69, 10.767, 10.187], [10.065, 2.369, 12.21], [2.374, 2.587, 5.579], [5.04, 5.253, 4.979], [3.599, 12.954, 6.968], [0.775, 13.381, 14.156], [6.28, 12.64, 9.739]]}}, "structure_relaxed_by_dft": {"cubic_cell_side_angstrom": 14.559, "positions_angstrom": {"Ge": [[9.869, 1.603, 9.972], [11.969, 9.135, 8.736], [7.796, 13.708, 0.004], [10.909, 10.738, 1.778], [12.556, 2.33, 12.231], [1.106, 6.443, 2.461], [6.65, 4.496, 0.662], [6.465, 11.031, 11.934], [13.485, 1.648, 8.799], [1.082, 4.355, 7.048], [4.176, 7.033, 6.656], [4.409, 3.537, 6.45], [0.726, 8.87, 10.279], [0.684, 1.192, 14.465], [6.014, 9.691, 5.589], [13.453, 6.044, 4.562]], "Sb": [[12.638, 7.846, 0.935], [11.251, 1.865, 5.307], [10.138, 9.694, 5.922], [8.379, 5.656, 12.262], [7.907, 2.82, 6.747], [10.072, 9.122, 13.05], [4.257, 11.379, 9.298], [13.85, 13.352, 2.425], [5.021, 1.658, 0.099], [7.4, 11.193, 2.704], [2.686, 11.236, 1.025], [2.931, 0.264, 8.173], [0.298, 12.026, 9.391], [4.155, 7.354, 0.642], [0.936, 4.439, 13.196], [11.028, 12.596, 8.438]], "Se": [[2.328, 7.786, 11.687], [11.265, 12.161, 14.397], [11.275, 6.996, 4.238], [0.465, 10.791, 11.652], [7.708, 8.446, 4.681], [7.913, 2.778, 9.412], [12.991, 1.982, 14.531], [10.024, 5.299, 5.294], [0.876, 3.006, 9.035], [6.997, 0.858, 13.155], [13.399, 4.435, 11.649], [6.25, 2.726, 2.162], [14.039, 4.712, 2.701], [5.715, 1.682, 5.887], [10.077, 7.969, 7.97], [6.533, 6.719, 1.467], [12.721, 10.352, 6.867], [10.651, 2.396, 2.783], [6.313, 9.744, 8.025], [13.368, 4.837, 6.605], [2.363, 5.485, 11.26], [4.81, 1.473, 9.498], [6.582, 13.664, 2.031], [6.215, 11.917, 4.879], [8.969, 11.7, 7.169], [7.331, 8.998, 11.024], [1.083, 12.026, 3.823], [1.717, 1.957, 1.874], [1.916, 2.034, 12.626], [12.486, 14.107, 5.563], [13.437, 7.515, 9.728], [3.106, 12.867, 2.967], [4.561, 9.603, 1.86], [9.07, 3.933, 3.603], [0.59, 7.669, 4.47], [12.659, 9.411, 13.459], [10.716, 6.733, 12.278], [3.786, 8.895, 5.283], [5.295, 7.687, 8.653], [4.216, 3.663, 8.857], [2.263, 6.285, 7.875], [10.124, 14.138, 0.412], [13.377, 0.489, 10.874], [5.068, 4.022, 13.509], [7.833, 11.443, 13.792], [11.404, 2.722, 8.491], [4.223, 10.487, 12.553], [7.07, 7.827, 13.163], [9.094, 0.647, 6.052], [12.87, 9.794, 2.709], [14.526, 1.185, 3.252], [3.964, 12.526, 13.701], [1.456, 9.963, 8.263], [8.905, 4.582, 14.55], [9.564, 13.868, 10.245], [2.378, 13.401, 10.292], [3.312, 5.734, 2.507], [9.833, 11.968, 3.475], [0.727, 7.672, 0.495], [14.269, 0.457, 6.852], [9.66, 8.795, 1.143], [11.427, 10.821, 10.337], [10.201, 2.486, 12.162], [2.295, 3.254, 5.354], [5.506, 5.416, 5.539], [4.258, 12.844, 7.17], [0.493, 13.378, 0.097], [6.301, 12.699, 10.308]]}}, "structure_as_vasp_had_left_it": {"cubic_cell_side_angstrom": 14.53, "positions_angstrom": {"Ge": [[9.947, 1.45, 10.062], [12.246, 8.894, 8.855], [7.519, 13.956, 14.367], [10.586, 10.924, 2.109], [12.476, 2.366, 12.455], [1.002, 6.493, 2.12], [6.818, 4.703, 0.468], [6.498, 11.196, 11.516], [13.556, 1.571, 9.051], [1.145, 4.108, 7.019], [4.112, 6.825, 6.416], [4.618, 3.347, 6.39], [0.999, 8.904, 10.406], [0.735, 1.258, 14.462], [5.68, 9.787, 5.722], [13.46, 5.837, 4.343]], "Sb": [[12.552, 8.224, 1.012], [11.654, 1.306, 5.333], [10.167, 9.301, 6.253], [8.749, 5.877, 12.21], [8.289, 2.584, 6.791], [9.874, 9.406, 13.227], [3.927, 11.687, 9.303], [13.737, 13.3, 2.239], [4.999, 1.946, 14.434], [7.136, 10.786, 2.948], [2.742, 11.295, 0.728], [2.401, 0.449, 8.408], [0.081, 12.131, 10.176], [4.176, 7.391, 0.325], [0.868, 4.708, 13.189], [11.133, 12.495, 8.329]], "Se": [[2.894, 7.706, 11.278], [10.871, 12.581, 0.345], [11.272, 6.84, 4.319], [0.756, 10.536, 12.105], [7.222, 8.576, 4.424], [7.854, 2.338, 9.413], [12.988, 1.997, 0.192], [10.026, 5.197, 5.447], [0.732, 3.266, 9.221], [6.873, 1.097, 12.832], [13.161, 4.505, 11.8], [6.399, 2.89, 1.921], [13.877, 4.777, 2.268], [6.067, 1.58, 5.879], [10.331, 7.627, 8.339], [6.502, 6.879, 1.341], [12.714, 9.886, 6.748], [11.056, 2.509, 3.014], [6.106, 9.48, 8.064], [13.452, 4.395, 6.253], [2.186, 5.485, 11.045], [4.627, 1.636, 9.445], [5.68, 13.865, 1.388], [5.872, 11.978, 4.958], [9.036, 11.24, 7.627], [7.655, 9.169, 10.808], [0.818, 11.5, 3.303], [1.858, 1.854, 1.912], [1.894, 2.348, 12.684], [12.538, 13.488, 4.866], [13.803, 7.374, 9.851], [2.878, 12.596, 2.939], [4.17, 9.405, 1.94], [9.219, 3.737, 3.743], [0.583, 7.521, 4.258], [12.386, 10.1, 13.8], [10.973, 7.188, 12.44], [3.474, 8.874, 5.477], [6.013, 7.148, 7.861], [4.497, 3.819, 8.765], [2.101, 6.226, 7.56], [9.52, 14.408, 1.058], [13.457, 0.564, 11.186], [5.346, 4.375, 13.197], [8.002, 11.903, 13.242], [11.464, 2.608, 8.603], [4.286, 10.613, 12.063], [7.217, 8.008, 12.904], [9.321, 0.346, 6.048], [12.576, 9.984, 3.021], [0.254, 0.886, 3.391], [4.65, 12.568, 14.025], [1.072, 10.369, 8.493], [9.141, 4.892, 0.024], [9.868, 13.643, 10.322], [2.468, 13.529, 10.652], [3.09, 5.512, 1.822], [9.373, 11.825, 3.896], [0.586, 8.036, 0.378], [14.396, 14.513, 7.483], [9.389, 8.998, 1.333], [11.848, 10.79, 10.29], [10.115, 2.319, 12.277], [2.444, 2.426, 5.873], [5.021, 5.18, 4.959], [3.507, 13.209, 7.002], [0.565, 13.449, 14.309], [6.309, 12.726, 9.716]]}}, "notes_on_the_results": {"why_null": "Values of youngs_modulus_gpa, bulk_modulus_gpa and shear_modulus_gpa that aren't known to be sound are left out."}, "run_times": ["melt and quench on a learned NEP in LAMMPS, and an anneal on PET-MAD-S 1.6, 6 runs (100 atoms): 683 to 1,050 s each on 4 vCPUs (AMD EPYC, Intel Xeon).", "r²SCAN+rVV10 relaxation in our DFT code, 6 runs (100 atoms): 78 to 550 s each on 8 vCPUs (AMD EPYC, Intel Xeon).", "r²SCAN optical spectrum and HSE06 levels in our DFT code, 6 runs (100 atoms): 116 to 152 s each on 16 vCPUs (AMD EPYC)."]}